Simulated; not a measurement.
{"formula": "Zr5Zn2Sb", "space_group": "I4/mcm", "property": "plasma frequency and Fermi velocity", "method": {"name": "r²SCAN", "program": "The DFT code and BoltzTraP2 26.3.1", "known_error": "In our tests on 28 metals, its plasma frequencies missed the measured ones by 13% in the median and were mostly too high, most of all in the magnets Fe and FeSn, at 1.7 and 2.6 times the measured."}, "notes": ["BoltzTraP2 interpolated the bands from 1183 irreducible k-points. The sums over the Fermi surface are at 300 K, without spin–orbit coupling. The plasma frequency is Drude's, unscreened. All electrons are taken to have one mean free path λ, which isn't calculated. Correlations that make electrons heavier are left out.", "These are the figures of the magnetic order that is given, and can change much with that order.", "The remaining notes are on the crystal's structure and ground state.", "r²SCAN can give a metal moments that are too large, or that the real one lacks, and can choose the wrong order."], "values": {"plasma_frequency_eV": 2.09, "rms_fermi_velocity_1e5_m_per_s": 2.33, "resistivity_times_mean_free_path_1e-16_ohm_m2": 29.5, "lowest_plasma_frequency_eV": 1.97, "highest_plasma_frequency_eV": 2.31, "resistivity_times_mean_free_path_along_best_axis_1e-16_ohm_m2": 25.3, "resistivity_times_mean_free_path_along_worst_axis_1e-16_ohm_m2": 32.3, "spin_polarisation_of_current_percent": 26}, "structure": {"cell": {"a": 7.253, "c": 12.768}, "sites": [["Zr", "4c", 0, 0, 0], ["Zr", "16l", 0.1634, 0.6634, 0.1477], ["Zn", "8h", 0.3713, 0.8713, 0], ["Sb", "4a", 0, 0, 0.25]], "relaxed_in": "r²SCAN", "starting_structure": "a calculated one from the Alexandria database"}, "ground_state": {"method": "r²SCAN", "program": "dft", "energy_above_hull_meV_per_atom": 51, "magnetic_order": "ferromagnetic"}, "notes_on_the_results": {"notes": ["The plasma frequency is 1.97 eV in the ab plane and 2.31 along c, with a root mean square of 2.09.", "The resistivity times λ is 32.3 × 10⁻¹⁶ Ω m² in the ab plane and 25.3 along c, with a harmonic mean of 29.5.", "The mean plasma frequency is 1.66 eV for the majority spin and 1.27 eV for the minority spin, which add in squares. In these sums the two spins have 0.24 and 0.41 states per eV and atom, with root-mean-square velocities of 3.01 and 1.79 × 10⁵ m/s. With one relaxation time, the current's spin polarisation is 26%, in favour of the majority spin."]}, "run_times": {"this_property": ["r²SCAN single point with band energies, 10 runs (16 atoms, 256 k-points, spin-polarised): from 22 s (bands at 66 k-points) to 2.5 min (bands at 320 k-points) on 16 vCPUs, summing to 13 min.", "BoltzTraP2, band interpolation and Boltzmann transport, 5 runs (16 atoms): from 5 s (22 bands, 30 irreducible k-points) to 15 s (23 bands, 1,183 irreducible k-points) on 4 vCPUs (AMD EPYC), summing to 40 s.", "Together these used 3.6 vCPU-hours."]}}